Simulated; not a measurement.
{"formula": "TiO2", "space_group": "P2_1/c", "property": "point defect", "of": {"defect": "Cl on O's site", "site": ["O", "4e", 0.4365, 0.1777, 0.6477]}, "method": {"name": "HSE06 supercell at one k-point, with the atoms held where r²SCAN left them after a search in PBEsol, and corrected for its size", "program": "VASP 6.6.1, with our DFT code for the band gap and the permittivities, and pydefect 0.10.1 for the correction"}, "notes": ["Charges from +1 to −1 were calculated, in a supercell of 96 atoms whose images lie 10.1 Å apart. There, at one mean-value k-point, away from Γ, VASP relaxed eleven defect structures with PBEsol, and then, with r²SCAN, the best at each charge that the defect held. A relaxation stops, often at its first step in the second functional, once it is predicted to gain under 4 meV more in the first or 8 meV in the second, and that gain is counted. One that runs out of steps may have up to 50 meV left. The size correction (after Kumagai and Oba) uses a static permittivity of 21 to 30 by axis. Of two sites it is on the one that is lowest at a charge of +1, by 0.34 eV in PBEsol. Its other charges were started only there, and on another site its levels may differ.", "Only the nearest neighbours are listed, so longer bonds may be left out.", "In such a compound of Ti, HSE06's gap may be too wide as well as too narrow, and the levels' depths err with it.", "The remaining notes are on the crystal's structure and ground state.", "The gap in r²SCAN is typically 20 to 30% too narrow, by our tests."], "caution": "Some of these results are doubtful; see the notes after them.", "structure": {"cell": {"a": 4.804, "b": 4.866, "c": 5.04, "beta": 99.87}, "sites": [["Ti", "4e", 0.223, 0.0545, 0.2855], ["O", "4e", 0.0537, 0.742, 0.5366], ["O", "4e", 0.4365, 0.1777, 0.6477]], "relaxed_in": "r²SCAN", "starting_structure": "a calculated one from the Materials Project"}, "values": {"host_band_gap_eV": 3.84, "stable_charges": [1, 0], "further_charges_may_be_stable": true, "transition_levels": [{"charges": "+1/0", "above_valence_band_eV": 3.3, "below_conduction_band_eV": 0.54}]}, "ground_state": {"method": "r²SCAN", "program": "our DFT code", "energy_above_hull_meV_per_atom": 41, "magnetic_order": "none"}, "notes_on_the_results": {"notes": ["VASP then ran HSE06 on two of the defect's structures and on the perfect cell, with the atoms held. Those are the states that were stable in r²SCAN or might become so, and the hybrid hasn't tested any other charge. The valence-band top is the perfect cell's highest level, moved by r²SCAN's step from its k-point to the true top, and the gap of 3.8 eV is HSE06's by our DFT code.", "As the Fermi level rises through the gap, the defect's charge goes from +1 to 0. (+1/0) lies 3.30 eV above the valence-band top and 0.54 eV below the conduction-band bottom. No negative state was found to be stable in the gap (but no starting structure put a second electron into the first one's distortion).", "Counting from the valence-band top, the study from r²SCAN's energies, in the same gap, has (+1/0) at 3.45 eV. That study's energy at a charge of 0 isn't plain r²SCAN's, whose self-interaction tends to spread a carrier. The trapped electron's energy is taken from its orbital, as calculated in the same structure without that carrier. Not all of that study's levels are settled.", "At a charge of +1, it has 3 Ti at 2.23 to 2.33 Å and 6 O at 2.49 to 2.71 Å, where O had 3 Ti at 1.86 to 2.03 Å and 6 O at 2.41 to 2.70 Å. At a charge of 0, with one unpaired electron and 64% of the atoms' spin on one Ti, it has 3 Ti at 2.24 to 2.32 Å and 5 O at 2.52 to 2.68 Å, where O had 3 Ti at 1.86 to 2.03 Å and 5 O at 2.41 to 2.70 Å.", "With self-interaction taken out, the study in r²SCAN traps an electron 0.39 eV from the conduction-band bottom, at a charge of 0. Methods can differ by half an eV or more on such a carrier, even on one structure.", "At a charge of −1 the extra electrons spread widely from each of the search's usual starting structures that settled in PBEsol, whose conduction band lies too low. So four distorted starting structures were relaxed again at a k-point where that band lies 0.09 eV higher. None gave a settled structure with those electrons localised in the gap. A DX centre isn't ruled out.", "The remaining notes are on the crystal's structure and ground state.", "The crystal lies 41 meV per atom above another structure of this formula, a measured one (COD 7206075) in space group I4_1/amd.", "Another structure of this formula, a measured one (COD 9001681) in space group P4_2/mnm, lies 27 meV per atom below the crystal."], "on_the_method": {"known_error": "Twenty donors' levels were 0.13 eV from measured ones on average, but the eight deeper than 0.1 eV were 0.3 off and the worst 1.2."}}, "run_times": {"this_property": ["Our DFT code, r²SCAN single point (12 atoms, 90 k-points): 7 s on 4 vCPUs (AMD EPYC).", "Our DFT code, HSE06 single point with band energies (12 atoms, 90 k-points, bands at 5 k-points): 59 s on 16 vCPUs (AMD EPYC).", "Our DFT code, r²SCAN single point with band energies (12 atoms, 160 k-points, bands at 4 k-points): 10 s on 4 vCPUs (AMD EPYC).", "Our DFT code, r²SCAN DFPT Γ-point phonons, permittivity and Born charges with their ground state (12 atoms, 126 k-points, further k-points of its own for the field's response): 22 s on 16 vCPUs (AMD EPYC).", "pydefect, finite-size charge corrections, 17 runs: 2 to 4 s each on 4 vCPUs (AMD EPYC), summing to 43 s.", "Its runs, timed or not, include those on the perfect crystal, and the semilocal search for the defect's structures."]}}